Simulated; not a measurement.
{"formula": "ZrTiSe4", "space_group": "P2/m", "property": "plasma frequency and Fermi velocity", "method": {"name": "r²SCAN+rVV10", "program": "The DFT code and BoltzTraP2 26.3.1", "known_error": "In our tests on 28 metals, its plasma frequencies missed the measured ones by 13% in the median and were mostly too high, most of all in the magnets Fe and FeSn, at 1.7 and 2.6 times the measured."}, "notes": ["BoltzTraP2 interpolated the bands from 7826 irreducible k-points. The sums over the Fermi surface are at 300 K, without spin–orbit coupling. The plasma frequency is Drude's, unscreened. All electrons are taken to have one mean free path λ, which isn't calculated. Correlations that make electrons heavier are left out."], "caution": "Some of these results are doubtful; see the notes after them.", "structure": {"cell": {"a": 6.37, "b": 3.675, "c": 6.113, "beta": 90.06}, "sites": [["Zr", "1a", 0, 0, 0], ["Ti", "1e", 0.5, 0.5, 0], ["Se", "2m", 0.3455, 0, 0.248], ["Se", "2n", 0.1787, 0.5, 0.7436]], "relaxed_in": "r²SCAN+rVV10", "starting_structure": "a calculated one from the Materials Project"}, "values": {"plasma_frequency_eV": 0.23, "rms_fermi_velocity_1e5_m_per_s": 1.98, "resistivity_times_mean_free_path_1e-16_ohm_m2": null, "lowest_plasma_frequency_eV": 0.14, "highest_plasma_frequency_eV": 0.27, "resistivity_times_mean_free_path_along_best_axis_1e-16_ohm_m2": null, "resistivity_times_mean_free_path_along_worst_axis_1e-16_ohm_m2": null}, "ground_state": {"method": "r²SCAN+rVV10", "program": "dft", "energy_above_hull_meV_per_atom": 20, "magnetic_order": "none"}, "notes_on_the_results": {"notes": ["The plasma frequency is 0.27 eV at 2° from the normal to the bc plane, 0.26 along b and 0.14 at 2° from c, with a root mean square of 0.23.", "The resistivity times λ is 1600 × 10⁻¹⁶ Ω m² at 2° from the normal to the bc plane, 1700 along b and 4600 at 2° from c, with a harmonic mean of 2100. A product of over 999 isn't given as a value, since it is only rough, and the k-mesh's noise can make it far too low.", "A plasma frequency under 0.2 eV may be mostly the k-mesh's noise.", "In this method it has few carriers, whose number rests on a slight overlap of the bands, so these figures are only rough.", "The remaining notes are on the crystal's structure and ground state.", "The ground state's bands, in r²SCAN+rVV10, touch or overlap only slightly, and that functional can close a real gap."]}, "run_times": {"this_property": ["r²SCAN+rVV10 single point with band energies, 13 runs (6 atoms, 288 k-points): from 8 s (bands at 154 k-points) to 39 s (bands at 1,957 k-points) on 16 vCPUs (AMD EPYC), summing to 4.4 min.", "BoltzTraP2, band interpolation and Boltzmann transport, 4 runs (6 atoms, 5 bands): from 3 s (154 irreducible k-points) to 28 s (2,849 irreducible k-points) on 4 vCPUs (AMD EPYC), summing to 38 s.", "BoltzTraP2, band interpolation and Boltzmann transport (6 atoms, 5 bands, 7,826 irreducible k-points): 2.5 min on 32 vCPUs (Intel Xeon).", "Together these used 2.6 vCPU-hours."]}}